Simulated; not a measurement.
{"formula": "Ce2Cu2Cd", "space_group": "C2/m", "property": "Bader charges", "method": {"name": "r²SCAN, with Bader's analysis of the density", "program": "our DFT code", "known_error": "In our tests on over 100 crystals, our DFT code's and VASP's mean charges of an element differed by 0.01 e in the median, and by about 0.3 e at most, in perchlorates, where our DFT code's match a calculation with all the electrons."}, "notes": ["A Bader charge is not an oxidation state: in a salt it's usually smaller, and in an alloy it also counts how the atoms share the space.", "Our own script averages the atoms' charges, and gives any maximum of the density on a bond between two like atoms of a non-metal or metalloid to those atoms.", "Electrons between the atoms, as in an electride, count as an atom's unless the density has a maximum there.", "The remaining notes are on the crystal's structure and ground state.", "r²SCAN leaves the 4f electron of trivalent Ce at the Fermi level, which can make an insulator a metal. A partly filled 4f shell has several states in r²SCAN, and a calculation can end in one that is up to 0.1 eV per atom above the lowest.", "r²SCAN can give a metal moments that are too large, or that the real one lacks, and can choose the wrong order."], "caution": "The crystal's structure or ground state is in some doubt; see the notes after the results.", "values": {"mean_charges_e": {"Ce": 1.27, "Cu": -0.83, "Cd": -0.88}, "mean_basin_volumes_Å3": {"Ce": 23.3, "Cu": 19.4, "Cd": 30.8}}, "structure": {"cell": {"a": 8.616, "b": 7.47, "c": 7.546, "beta": 106.7}, "sites": [["Ce", "4i", 0.1803, 0, 0.7342], ["Ce", "4i", 0.3139, 0, 0.2653], ["Cu", "8j", 0.1015, 0.2537, 0.4066], ["Cd", "4g", 0, 0.2564, 0]], "relaxed_in": "r²SCAN", "starting_structure": "a calculated one from the Materials Project"}, "ground_state": {"method": "r²SCAN", "program": "our DFT code", "energy_above_hull_meV_per_atom": 0, "magnetic_order": "antiferromagnetic"}, "notes_on_the_results": {"notes": ["The remaining notes are on the crystal's structure and ground state.", "In its magnetic order, a distortion shifts atoms by up to 0.02 Å, which is averaged out in the structure that is given."]}, "run_times": {"this_property": ["Our DFT code, r²SCAN single point with Bader charges, with its SCF unconverged (20 atoms, 240 k-points, spin-polarised): 15 min on 16 vCPUs (AMD EPYC).", "Our DFT code, r²SCAN single point with Bader charges (20 atoms, 240 k-points, spin-polarised): 88 min on 32 vCPUs (Intel Xeon).", "Together these used 51 vCPU-hours."]}}